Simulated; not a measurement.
{"formula": "ScMg2Pd2", "space_group": "C2/m", "property": "orbital make-up of the electronic states", "method": {"name": "r²SCAN, with Löwdin's projections of the states", "program": "our DFT code", "known_error": "In our tests on 61 crystals, our DFT code and VASP agreed within 0.05 eV on a centre and 1 point on a share nine times in ten, but another choice of orbitals often changes a share by 10 to 60% of itself, and typically moves a centre by 0.1 eV, or by 0.3 for an early metal's d and 0.7 for a metal's p."}, "notes": ["Our DFT code projects the states on free atoms' orbitals, made orthogonal by Löwdin's method, and our own script averages over energy, so counts and shares are approximate.", "A shell's centre is the mean energy of the middle 80% of its filled states, over all its element's atoms, and its marks are the means around their 10% and 90% points. Its count includes its share of the bonds, so a formally empty shell has one too.", "Energies are from the Fermi level, and states are counted down to −12 eV, or −17 for Sc 3d. A shell may have gaps between its marks, so its centre is a mean and needn't be a level. Weight in a distant band can pull a mark far out, and the centre too.", "Densities of states are of both spins, and are converged to about 5%, except beside narrow peaks and in dips. Those at the Fermi level are averaged over about 0.1 eV, so beside a steep edge they take in its tail.", "The d shell of Sc is wide enough to take in part of the neighbours' states, so its weight in the filled states and at the Fermi level can be too high."], "caution": "Some of these results are doubtful; see the notes after them.", "values": {"filled_shells": {"Sc 3d": {"electrons_per_atom": 1.9, "centre_eV": -2.2, "lower_mark_eV": -4.4, "upper_mark_eV": -0.2}, "Pd 4d": {"electrons_per_atom": 9.5, "centre_eV": -3.41, "lower_mark_eV": -4.4, "upper_mark_eV": -2.3}}, "states_at_the_fermi_level_per_eV_per_atom": 0.35, "mean_states_per_eV_per_atom_in_ranges_from_the_fermi_level": {"−1.5 to 0 eV": 0.4, "−0.3 to 0 eV": 0.42, "0 to 0.3 eV": 0.3, "0 to 1.5 eV": 0.67}, "shares_at_the_fermi_level_percent": {"Sc 3d": 41, "Pd 4d": 12, "the rest": 47}, "states_at_the_fermi_level_per_eV_per_atom_of_its_element": {"Sc 3d": 0.73, "Pd 4d": 0.1}}, "structure": {"cell": {"a": 8.395, "b": 4.278, "c": 5.934, "beta": 124.52}, "sites": [["Sc", "2a", 0, 0, 0], ["Mg", "4i", 0.2033, 0, 0.6362], ["Pd", "4i", 0.4093, 0, 0.2074]], "relaxed_in": "r²SCAN", "starting_structure": "a calculated one from the Alexandria database"}, "ground_state": {"method": "r²SCAN", "program": "our DFT code", "energy_above_hull_meV_per_atom": 62, "magnetic_order": "none"}, "notes_on_the_results": {"notes": ["Within 1.5 eV of the Fermi level the density of states, per eV and atom and averaged over about 0.1 eV, is highest (1.12) at +1.40 eV. Within 1.5 eV of the Fermi level it is lowest (0.29) at +0.30 eV.", "The rest of the states lies in shells that aren't named, such as most elements' outer s, or in no orbital, as between the atoms. At the Fermi level it is so large that the named shells are a poor description. Most metals' empty p shells aren't projected on, so their neighbours' counts and shares take in part of that weight."]}, "run_times": {"this_property": ["Our DFT code, r²SCAN single point with density of states (5 atoms, 10×10×10 k-mesh, 18×18×18 k-mesh for the density of states): 27 s on 16 vCPUs (AMD EPYC)."]}}